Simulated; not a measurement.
{"formula": "Mg30ZnCoO32", "space_group": "P4/mmm", "property": "electric field gradients and quadrupole couplings", "method": {"name": "r²SCAN+U (U = 2.3 eV on Co)", "program": "dft", "known_error": "In our tests on 74 crystals, none a known magnet or with a U, 83 quadrupole couplings lay typically 10% from the measured ones, but small ones can be far off, and in four salts with nearly degenerate d orbitals Fe's Mössbauer splittings were mostly 1.6 to 3 times too large."}, "notes": ["The gradients are for atoms at rest. Vzz is the tensor's principal value of largest size. A coupling is the size of eQVzz/h, for the isotope's tabulated quadrupole moment Q (Stone, IAEA, INDC(NDS)-0833, 2021). A site's number counts its element's sites in the structure's order.", "The gradients are those of the magnetic state, whose order, uneven filling of the orbitals or slight distortion can give a site a gradient or an asymmetry that the structure's symmetry forbids. Where it makes a site's atoms differ, the largest is given. An NQR line leaves out the hyperfine field of that order, which would split it.", "The remaining notes are on the crystal's structure and ground state.", "In our tests on oxides, the gap in r²SCAN with a U missed measured ones by 0.5 eV on average, and was about as often too wide as too narrow.", "r²SCAN+U can choose the wrong magnetic order, or give one to a crystal that really has none."], "caution": "Some of these results are doubtful; see the notes after them.", "values": {"sites": {"Mg1": {"Vzz_1e21_V_per_m2": 0.027, "asymmetry": 0.01, "isotope": "25Mg", "quadrupole_coupling_size_MHz": 0.129, "highest_NQR_line_MHz": 0.039}, "Mg2": {"Vzz_1e21_V_per_m2": 0.028, "asymmetry": 0.01, "isotope": "25Mg", "quadrupole_coupling_size_MHz": 0.133, "highest_NQR_line_MHz": 0.04}, "Mg3": {"Vzz_1e21_V_per_m2": -0.159, "asymmetry": 0.26, "isotope": "25Mg", "quadrupole_coupling_size_MHz": 0.765, "highest_NQR_line_MHz": 0.226}, "Mg4": {"Vzz_1e21_V_per_m2": -0.166, "asymmetry": 0.26, "isotope": "25Mg", "quadrupole_coupling_size_MHz": 0.797, "highest_NQR_line_MHz": 0.236}, "Mg5": {"Vzz_1e21_V_per_m2": 0.063, "asymmetry": 0.37, "isotope": "25Mg", "quadrupole_coupling_size_MHz": 0.303, "highest_NQR_line_MHz": 0.088}, "Mg6": {"Vzz_1e21_V_per_m2": 0.071, "asymmetry": 0.12, "isotope": "25Mg", "quadrupole_coupling_size_MHz": 0.341, "highest_NQR_line_MHz": 0.102}, "Mg7": {"Vzz_1e21_V_per_m2": 0.059, "asymmetry": 0.07, "isotope": "25Mg", "quadrupole_coupling_size_MHz": 0.284, "highest_NQR_line_MHz": 0.085}, "Mg8": {"Vzz_1e21_V_per_m2": -0.106, "asymmetry": 0.1, "isotope": "25Mg", "quadrupole_coupling_size_MHz": 0.512, "highest_NQR_line_MHz": 0.153}, "Zn": {"Vzz_1e21_V_per_m2": -0.33, "asymmetry": 0.16, "isotope": "67Zn", "quadrupole_coupling_size_MHz": 0.981, "highest_NQR_line_MHz": 0.293}, "Co": {"Vzz_1e21_V_per_m2": 10.6, "asymmetry": 0.12, "Vzz_axis": "at 54° to its shortest bond (to O)", "isotope": "59Co", "quadrupole_coupling_size_MHz": 108, "highest_NQR_line_MHz": 23.1}, "O1": {"Vzz_1e21_V_per_m2": -0.07, "asymmetry": 0.09, "isotope": "17O", "quadrupole_coupling_size_MHz": 0.043, "highest_NQR_line_MHz": 0.013}, "O2": {"Vzz_1e21_V_per_m2": 3.67, "asymmetry": 0.17, "isotope": "17O", "quadrupole_coupling_size_MHz": 2.27, "highest_NQR_line_MHz": 0.678}, "O3": {"Vzz_1e21_V_per_m2": 0.061, "asymmetry": 0.51, "isotope": "17O", "quadrupole_coupling_size_MHz": 0.038, "highest_NQR_line_MHz": 0.011}, "O4": {"Vzz_1e21_V_per_m2": -0.059, "asymmetry": 0.61, "isotope": "17O", "quadrupole_coupling_size_MHz": 0.037, "highest_NQR_line_MHz": 0.01}, "O5": {"Vzz_1e21_V_per_m2": -0.056, "asymmetry": 0.64, "isotope": "17O", "quadrupole_coupling_size_MHz": 0.035, "highest_NQR_line_MHz": 0.01}, "O6": {"Vzz_1e21_V_per_m2": 1.75, "asymmetry": 0.01, "isotope": "17O", "quadrupole_coupling_size_MHz": 1.08, "highest_NQR_line_MHz": 0.325}, "O7": {"Vzz_1e21_V_per_m2": 1.7, "asymmetry": 0.3, "isotope": "17O", "quadrupole_coupling_size_MHz": 1.05, "highest_NQR_line_MHz": 0.31}, "O8": {"Vzz_1e21_V_per_m2": 0.06, "asymmetry": 0.86, "isotope": "17O", "quadrupole_coupling_size_MHz": 0.037, "highest_NQR_line_MHz": 0.01}}}, "structure": {"cell": {"a": 8.417, "c": 8.417}, "sites": [["Mg", "1a", 0, 0, 0], ["Mg", "1b", 0, 0, 0.5], ["Mg", "2e", 0, 0.5, 0.5], ["Mg", "2f", 0, 0.5, 0], ["Mg", "4j", 0.2501, 0.2501, 0], ["Mg", "4k", 0.2502, 0.2502, 0.5], ["Mg", "8s", 0.2501, 0, 0.25], ["Mg", "8t", 0.2501, 0.5, 0.25], ["Zn", "1c", 0.5, 0.5, 0], ["Co", "1d", 0.5, 0.5, 0.5], ["O", "2g", 0, 0, 0.25], ["O", "2h", 0.5, 0.5, 0.2498], ["O", "4i", 0, 0.5, 0.25], ["O", "4l", 0.2498, 0, 0], ["O", "4m", 0.2498, 0, 0.5], ["O", "4n", 0.247, 0.5, 0], ["O", "4o", 0.2469, 0.5, 0.5], ["O", "8r", 0.2504, 0.2504, 0.25]], "relaxed_in": "r²SCAN+U (U = 2.3 eV on Co)", "starting_structure": "a calculated one from the Materials Project"}, "ground_state": {"method": "r²SCAN+U", "program": "dft", "energy_above_hull_meV_per_atom": 3, "magnetic_order": "ferromagnetic", "kind_of_order_is_decided_in_this_method": false}, "notes_on_the_results": {"notes": ["By Löwdin's projections, Co's d orbitals hold 7.28 electrons, and dxy + dx²−y² − (dxz + dyz)/2 − dz² is +0.41, with z along the axis of Vzz. These counts move charge from anions to cations, so they compare only between sites with like neighbours, and to about 0.03 electron. A positive imbalance makes Vzz more positive, but uneven p orbitals, which aren't counted, often outweigh it.", "Where the asymmetry is near 1, Vzz's sign and axis say little.", "The remaining notes are on the crystal's structure and ground state.", "The magnetic order is undecided, since the lowest states are too close to rank with confidence. The spins lie 8.4 Å or more apart and hardly couple, so they would be paramagnetic at all but the lowest temperatures.", "The electrons with a U may settle in several states, and this is the lowest that a search found in this cell."]}, "run_times": {"this_property": ["r²SCAN+U single point with electric field gradients (64 atoms, 80 k-points, spin-polarised): 62 s on 16 vCPUs (AMD EPYC).", "r²SCAN+U single point (64 atoms, 80 k-points, spin-polarised): 3.7 min on 16 vCPUs (Intel Xeon).", "Together these used 76 vCPU-minutes."]}}